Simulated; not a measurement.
{"formula": "SrGeO3", "space_group": "Pm-3m", "property": "the elastic constants, and the bulk, shear and Young's moduli", "method": {"name": "small strains, starting from the crystal as relaxed in revPBE+D3", "program": "our DFT code", "run_in": "revPBE+D3", "as_run": ["Our DFT code strained the relaxed crystal, in revPBE+D3."], "in_general": "The cell is strained slightly along each independent direction, its atoms are relaxed, and the elastic constants are read from the stresses, in the ground state's own method and magnetic order. The moduli are Hill's means for a dense polycrystal at 0 K. They say how a perfect crystal gives at first, and nothing of when it yields or breaks. Our DFT code, VASP or ABINIT gives the forces and stresses, and our own scripts fit the constants to them. Outside our DFT code they also relax the atoms, and they correct VASP's stress for its cutoff."}, "notes": ["Our DFT code strained the relaxed crystal, in revPBE+D3."], "values": {"bulk_modulus_in_GPa": 166, "shear_modulus_in_GPa": 123, "Young's_modulus_in_GPa": 296}, "structure": {"cell": {"a": 3.828}, "sites": [["Sr", "1a", 0, 0, 0], ["Ge", "1b", 0.5, 0.5, 0.5], ["O", "3c", 0, 0.5, 0.5]], "relaxed_in": "revPBE+D3", "starting_structure": "a measured one from the Crystallography Open Database"}, "notes_on_the_results": {"notes": ["Elastic constants in GPa (atoms relaxed under strains of about 1%): C₁₁ = 295, C₁₂ = 101, C₄₄ = 144.", "A polycrystal, by Hill's mean: bulk modulus 166 GPa, shear modulus 123 GPa, Young's modulus 296 GPa, Poisson's ratio 0.20."]}, "run_times": {"this_calculation": ["Our DFT code, revPBE+D3 relaxation in a fixed cell for the elastic constants, 2 runs (5 atoms, 18×18×18 k-mesh, 1 step): 4 to 10 s each on 16 vCPUs."]}}